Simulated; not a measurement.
{"formula": "SrYAuSe3", "space_group": "Pnma", "property": "point defect", "of": {"defect": "Se vacancy", "site": ["Se", "4c", 0.2398, 0.25, 0.3394]}, "method": {"name": "HSE06 supercell at one k-point, with the atoms held where r²SCAN+rVV10 left them after a search in PBEsol, and corrected for its size", "program": "VASP 6.6.1, with our DFT code for the band gap and the permittivities, and pydefect 0.10.1 for the correction", "known_error": "Seven anion vacancies' levels were 0.5 eV from measured ones on average."}, "notes": ["Charges from +2 to −2 were calculated, in a supercell of 72 atoms whose images lie 10.6 Å apart. There, at one mean-value k-point, away from Γ, VASP relaxed 15 defect structures with PBEsol, and then, with r²SCAN+rVV10, the best at each charge that the defect held. A relaxation stops, often at its first step in the second functional, once it is predicted to gain under 4 meV more in the first or 8 meV in the second, and that gain is counted. One that runs out of steps may have up to 50 meV left. The size correction (after Kumagai and Oba) uses a static permittivity taken as 14 to 21 by axis. In our DFT code's perturbation theory with r²SCAN a polar vibration is too near zero in frequency to fix the permittivity, and that vibration is taken as real and very soft. Of three sites it is on the one that is lowest at a charge of +2, by 0.03 and 0.07 eV in PBEsol. Its other charges were started only there, and on another site its levels may differ.", "The remaining notes are on the crystal's structure and ground state.", "The gap in r²SCAN+rVV10 is typically 20 to 30% too narrow, by our tests."], "caution": "Some of these results are doubtful; see the notes after them.", "values": {"host_band_gap_eV": 2.03, "stable_charges": [0, -2], "further_charges_may_be_stable": true, "transition_levels": [{"charges": "0/-2", "above_valence_band_eV": 1.88, "below_conduction_band_eV": 0.15}]}, "structure": {"cell": {"a": 10.632, "b": 4.12, "c": 13.716}, "sites": [["Sr", "4c", 0.2377, 0.25, 0.0075], ["Y", "4c", 0.4891, 0.25, 0.2473], ["Au", "4c", 0.254, 0.25, 0.717], ["Se", "4c", 0.0626, 0.25, 0.604], ["Se", "4c", 0.2398, 0.25, 0.3394], ["Se", "4c", 0.4553, 0.25, 0.6095]], "relaxed_in": "r²SCAN+rVV10", "starting_structure": "a calculated one from the Open Quantum Materials Database"}, "ground_state": {"method": "r²SCAN+rVV10", "program": "our DFT code", "energy_above_hull_meV_per_atom": 50, "magnetic_order": "none"}, "notes_on_the_results": {"notes": ["VASP then ran HSE06 on four of the defect's structures and on the perfect cell, with the atoms held. Those are the states that were stable in r²SCAN or might become so, and the hybrid hasn't tested any other charge. The valence-band top is the perfect cell's highest level, moved by r²SCAN's step from its k-point to the true top, and the gap of 2.0 eV is HSE06's by our DFT code. These values leave out spin–orbit coupling, which narrows the ground state's gap by 0.07 eV.", "As the Fermi level rises through the gap, the defect's charge goes from 0 to −2. (0/−2) lies 1.88 eV above the valence-band top and 0.15 eV below the conduction-band bottom. It takes more than one electron at once, but there the charge −1 lies 0.10 eV higher, so near that a negative U isn't shown. No positive state was found to be stable in the gap (though the crossing (+2/0) lies only 0.04 eV inside the valence band).", "Counting from the valence-band top, the study from r²SCAN+rVV10's energies, in the same gap, has (0/−2) at 1.68 eV.", "At a charge of 0, one Au atom nearby moves 1.0 Å towards the site, and then has 1 Au at 2.67 Å, 3 Se at 2.78 to 2.98 Å, 2 Y at 3.05 Å and 2 Sr at 3.42 to 3.66 Å, while one other Au atom moves 1.0 Å towards the site. At a charge of −2, one Au atom nearby moves 2.4 Å, into the empty site, and then has 1 Au at 2.76 Å, 2 Sr at 2.93 to 3.07 Å and 2 Y at 3.02 Å.", "That near the conduction-band bottom, and at so high a charge, (0/−2) may not lie in the gap at all, given the error of the correction for the cell's size.", "At a charge of −2 it has in effect become Au on Se's site beside a vacancy of Au. No barrier to that change was calculated, so a plain vacancy may persist, with other levels. Only the nearest neighbours are listed, so longer bonds may be left out."]}, "run_times": {"this_property": ["Our DFT code, r²SCAN single point (24 atoms, 20 k-points): 27 s on 4 vCPUs (Intel Xeon).", "Our DFT code, r²SCAN single point (24 atoms, 72 k-points): 18 s on 16 vCPUs (Intel Xeon).", "Our DFT code, r²SCAN single point with band energies, 2 runs (24 atoms): 14 s (20 k-points, bands at 36 k-points) and 15 s (63 k-points, bands at 4 k-points) on 16 vCPUs (Intel Xeon).", "Our DFT code, r²SCAN single point with band energies (24 atoms, 20 k-points, bands at 4 k-points): 32 s on 4 vCPUs (Intel Xeon).", "Our DFT code, HSE06 single point with band energies (24 atoms, 24 k-points, bands at 1 k-point): 3.5 min on 32 vCPUs (Intel Xeon).", "Our DFT code, r²SCAN DFPT Γ-point phonons, permittivity and Born charges with their ground state (24 atoms, 32 k-points, 216-point k-mesh for the density and further k-points of its own for the field's response): 11 min on 16 vCPUs (Intel Xeon).", "Our DFT code, r²SCAN DFPT Γ-point phonons with their ground state (24 atoms, 96 k-points): 5.3 min on 16 vCPUs (Intel Xeon).", "pydefect, finite-size charge corrections, 18 runs: 2 to 3 s each on 4 vCPUs, summing to 41 s.", "Its runs, timed or not, include those on the perfect crystal, and the semilocal search for the defect's structures."]}}